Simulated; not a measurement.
{"material": "amorphous SiO₂/largely crystalline HfO₂ with an oxide layer of 75% Sc and 25% Ag", "family": "dipole layers between amorphous silica and largely crystalline hafnia", "design": {"dopant": "Sc", "codopant": "Ag", "share": 25}, "added_cations_1e14_per_cm2": {"Ag": 1.81, "Sc": 5.44}, "method": "Learned potentials made this structure. NEP89 quenched the two films, and PET-MAD relaxed them, and then, with every mass set to 25 u, melted the middle of the stack at 5000 K, held it at 3200 K for 4.5 ps, cooled it to 1400 K in 9 ps and then to 100 K, and relaxed it. r²SCAN at 500 eV (PAW, Γ point, dipole correction) then relaxed it for up to 12 steps, towards 0.12 eV/Å. Atoms tagged 0 stayed where the potentials put them, and those tagged 2 moved as one body. The undoped stacks' and crystalline oxides' values were calculated beforehand in the DFT code, with the same PAW files. A threshold shift is the vacuum step of a blank, which is the same stack with a layer of HfO₂, less this stack's.", "check_against_measurements": "This method missed its check: for six elements, differences between mean shifts were 0.32 V off, where 0.25 was allowed and predicting no change gives 0.44. That supports a large change's direction, and not its size. The other quantities are unchecked. No measured shift was compared for Ag. Measured with Sc alone, in other stacks: −0.05 V for a whole film of its oxide, with fixed charge taken out (Adachi et al., ECS Transactions 11(4), 157, 2007).", "limits": "There is no silicon channel, gate metal or fixed charge, and the layer was put at the interface by hand. The potentials have no explicit long-range electrostatics. PET-MAD's energies favour large dipoles more than r²SCAN's do, so it probably exaggerates differences between layers. The slab's free faces can set its gap. The melt's height is fixed by an assumed volume for each oxide, which the added thickness mostly repeats.", "note": "This is one small glass. Its step scatters from glass to glass by 0.6 to 1.2 V, depending on the layer, so only the mean of many is a prediction. A state's shares are as the DFT code divides it among the atoms, and another division would give other shares.", "zero_of_the_shifts": "The blank only adds HfO₂ to HfO₂, which should shift nothing, yet its vacuum step lies 0.26 ± 0.05 V from that of the stack with no layer, for an unknown cause. So the zero of these shifts is unsure by about that much, and those from the blank were mostly more negative than the measured ones.", "threshold_shift_of_all_cells_V": {"mean": -0.388, "standard_error": 0.074, "cells": 125, "mean_from_the_stack_with_no_layer": -0.122}, "r2SCAN": {"vacuum_step_hafnia_less_silica_eV": -0.761, "slab_gap_eV": 3.774, "highest_filled_state_shares": {"Si": 0.01, "O": 0.45, "Hf": 0.0, "Sc": 0.02, "Ag": 0.51}, "lowest_empty_state_shares": {"Si": 0.08, "O": 0.54, "Hf": 0.02, "Sc": 0.03, "Ag": 0.32}, "threshold_shift_V": -1.544, "largest_force_left_eV_per_angstrom": 4.358, "dopants": {"Ag": {"effective_coordination_number": 4.33, "oxygen_bond_angstrom": 2.415, "share_of_its_oxygens_on_Si": 1.0, "share_of_its_oxygens_on_Hf": 0.11}, "Sc": {"effective_coordination_number": 5.0, "oxygen_bond_angstrom": 2.097, "share_of_its_oxygens_on_Si": 0.54, "share_of_its_oxygens_on_Hf": 0.46}}, "Si_O_Si_bridges": 41, "oxygens_on_one_Si": 16, "O_O_bonds": 0}, "structure_from_the_learned_potentials": {"cell_angstrom": [10.5, 10.5, 29.0], "elements": "Si O Si Si Si O O Si O O Si O O O O O Si O Si O O O O Si O Si Si O O O O Si O O O Si Si Si O O O Si Si Si Si O Si O O O O O O Si O O Si O O O O O O O O O Si O O Si O O Hf Hf O O O O Hf O Hf O O O O O O O Hf O O O O Hf Hf O O O Hf Hf O O Hf Hf O O O Hf O O O O O O O Hf Hf O Hf O O O O O O O O Hf O Hf O Hf Hf O O Hf O Hf O Hf O Hf Hf O O Sc O O O O Sc Ag Sc Sc O O O Sc Ag Sc O O", "tags": "000101000001100001110101011000110100001110110110101011000011010011101011212221211122111211212222122122212211221122212211112211121211211221221111111111111111111111", "positions_angstrom": [[4.517, 4.554, 6.339], [3.075, 4.313, 7.033], [4.161, 9.939, 6.356], [6.894, 0.409, 12.377], [8.043, 7.101, 6.422], [4.198, 0.645, 10.389], [4.951, 3.144, 5.683], [3.866, 0.668, 8.837], [1.1, 3.578, 8.699], [8.564, 9.489, 8.788], [5.426, 1.963, 6.7], [9.564, 0.284, 10.975], [1.052, 0.635, 12.343], [9.339, 2.092, 8.428], [1.422, 2.11, 6.592], [8.844, 5.83, 5.826], [1.598, 0.598, 7.173], [8.124, 1.414, 12.649], [4.06, 1.11, 11.965], [7.062, 10.198, 10.894], [9.036, 8.365, 6.484], [6.825, 5.663, 12.089], [6.899, 2.22, 7.265], [5.911, 5.062, 16.1], [2.257, 0.732, 8.651], [5.393, 6.12, 11.468], [8.579, 9.617, 10.434], [7.51, 6.721, 7.92], [4.508, 1.939, 8.054], [8.569, 0.456, 6.531], [3.629, 10.253, 12.736], [0.21, 7.926, 14.901], [5.689, 4.797, 7.446], [1.817, 0.62, 14.94], [2.621, 10.382, 6.137], [6.006, 6.187, 8.218], [9.541, 4.578, 6.541], [8.461, 1.982, 7.046], [5.035, 7.6, 12.088], [5.664, 6.261, 9.804], [8.732, 8.194, 11.171], [9.264, 9.726, 7.321], [3.023, 4.137, 12.349], [3.044, 0.686, 15.985], [1.624, 3.633, 7.146], [4.305, 4.95, 16.285], [9.864, 1.11, 12.415], [5.227, 0.574, 5.885], [6.711, 9.734, 13.521], [0.638, 4.596, 6.282], [1.571, 4.329, 11.625], [5.017, 7.252, 7.498], [9.858, 0.191, 13.892], [1.019, 10.384, 13.755], [9.304, 4.631, 8.175], [4.519, 5.859, 5.348], [5.155, 7.275, 5.871], [0.322, 10.137, 7.365], [1.107, 8.757, 13.807], [5.612, 1.398, 12.408], [6.736, 7.377, 5.487], [4.344, 10.35, 15.391], [4.384, 8.617, 5.45], [4.37, 9.854, 7.996], [0.894, 6.588, 15.388], [9.706, 3.693, 10.577], [0.009, 4.06, 11.962], [8.979, 3.137, 6.024], [3.787, 7.566, 14.767], [10.008, 3.449, 9.06], [3.345, 2.525, 12.176], [6.419, 5.653, 17.579], [3.732, 2.891, 22.131], [2.077, 6.454, 19.406], [8.975, 1.48, 21.646], [3.734, 1.519, 23.606], [1.985, 4.009, 21.829], [3.703, 0.054, 19.785], [0.233, 2.894, 22.127], [1.766, 2.603, 18.008], [5.47, 1.325, 19.58], [1.835, 5.125, 17.768], [5.481, 1.48, 21.645], [3.73, 6.779, 23.577], [5.548, 2.764, 18.141], [0.17, 7.855, 19.895], [8.931, 10.261, 18.014], [1.987, 9.266, 21.817], [5.562, 6.48, 19.476], [6.654, 3.604, 16.121], [7.233, 4.34, 23.65], [0.228, 2.6, 20.028], [3.729, 4.337, 23.652], [0.236, 8.149, 22.098], [5.481, 5.487, 23.215], [8.981, 4.006, 21.835], [0.413, 0.08, 19.446], [3.738, 9.575, 23.636], [8.985, 0.224, 23.223], [0.109, 9.021, 18.148], [5.48, 4.007, 21.84], [0.235, 4.339, 23.644], [7.235, 8.146, 22.102], [4.692, 8.933, 13.798], [0.232, 6.779, 23.569], [5.478, 6.734, 21.623], [3.684, 2.609, 19.932], [9.008, 6.425, 19.552], [5.49, 9.264, 21.82], [1.985, 6.739, 21.619], [2.502, 0.035, 17.415], [7.286, 8.629, 16.264], [7.23, 1.521, 23.607], [0.237, 9.577, 23.636], [0.234, 1.52, 23.597], [9.002, 1.187, 19.514], [3.737, 8.146, 22.099], [7.23, 6.779, 23.578], [7.397, 3.841, 18.272], [3.897, 5.36, 19.259], [9.076, 5.124, 17.798], [6.685, 6.028, 15.065], [8.977, 6.735, 21.62], [7.239, 9.576, 23.641], [7.262, 7.872, 19.935], [7.282, 5.263, 19.803], [9.05, 2.61, 18.063], [1.984, 5.487, 23.208], [9.139, 7.585, 14.39], [7.23, 2.893, 22.133], [8.932, 7.712, 17.993], [7.166, 9.195, 18.287], [8.982, 5.487, 23.21], [3.714, 7.818, 19.993], [7.195, 0.134, 19.779], [5.488, 0.225, 23.224], [1.988, 1.483, 21.644], [0.234, 3.911, 18.384], [8.985, 9.264, 21.818], [1.988, 0.225, 23.222], [5.484, 0.054, 17.901], [2.036, 1.316, 19.518], [3.777, 9.151, 18.368], [5.406, 7.989, 18.122], [2.901, 4.636, 13.852], [8.13, 6.877, 16.164], [4.218, 4.998, 11.6], [7.289, 2.609, 19.981], [10.21, 2.698, 12.781], [10.355, 9.006, 16.086], [8.291, 9.97, 15.148], [5.384, 8.77, 10.016], [3.499, 3.737, 17.897], [5.726, 1.638, 16.33], [3.684, 2.147, 16.282], [0.28, 5.326, 19.807], [9.784, 5.355, 12.565], [8.49, 6.778, 12.524], [7.377, 3.583, 12.66], [2.791, 5.953, 15.27], [7.42, 0.941, 15.844], [2.027, 8.012, 18.062]]}, "structure_after_r2SCAN": {"cell_angstrom": [10.5, 10.5, 29.0], "elements": "Si O Si Si Si O O Si O O Si O O O O O Si O Si O O O O Si O Si Si O O O O Si O O O Si Si Si O O O Si Si Si Si O Si O O O O O O Si O O Si O O O O O O O O O Si O O Si O O Hf Hf O O O O Hf O Hf O O O O O O O Hf O O O O Hf Hf O O O Hf Hf O O Hf Hf O O O Hf O O O O O O O Hf Hf O Hf O O O O O O O O Hf O Hf O Hf Hf O O Hf O Hf O Hf O Hf Hf O O Sc O O O O Sc Ag Sc Sc O O O Sc Ag Sc O O", "tags": "000101000001100001110101011000110100001110110110101011000011010011101011212221211122111211212222122122212211221122212211112211121211211221221111111111111111111111", "positions_angstrom": [[4.517, 4.554, 6.339], [3.075, 4.313, 7.033], [4.161, 9.939, 6.356], [7.097, 0.004, 12.383], [8.043, 7.101, 6.422], [4.302, 0.599, 10.361], [4.951, 3.144, 5.683], [3.866, 0.668, 8.837], [1.1, 3.578, 8.699], [8.564, 9.489, 8.788], [5.426, 1.963, 6.7], [9.83, -0.086, 10.908], [1.524, 0.643, 11.951], [9.339, 2.092, 8.428], [1.422, 2.11, 6.592], [8.844, 5.83, 5.826], [1.598, 0.598, 7.173], [8.488, 0.653, 12.908], [4.24, 1.027, 11.943], [7.216, 10.005, 10.841], [9.036, 8.365, 6.484], [6.879, 5.502, 12.024], [6.899, 2.22, 7.265], [6.806, 5.048, 15.684], [2.257, 0.732, 8.651], [5.464, 5.997, 11.425], [8.699, 9.353, 10.412], [7.51, 6.721, 7.92], [4.508, 1.939, 8.054], [8.569, 0.456, 6.531], [3.538, 10.245, 12.771], [0.955, 7.935, 14.562], [5.689, 4.797, 7.446], [2.437, 0.708, 14.7], [2.621, 10.382, 6.137], [6.006, 6.187, 8.218], [9.541, 4.578, 6.541], [8.461, 1.982, 7.046], [5.074, 7.517, 11.962], [5.664, 6.168, 9.775], [8.758, 7.915, 11.146], [9.264, 9.726, 7.321], [3.154, 4.042, 12.434], [3.663, 0.659, 15.763], [1.624, 3.633, 7.146], [5.206, 4.925, 15.912], [10.295, 0.718, 12.29], [5.227, 0.574, 5.885], [6.854, 9.242, 13.408], [0.638, 4.596, 6.282], [1.648, 4.149, 11.782], [5.017, 7.252, 7.498], [10.726, -0.143, 13.666], [1.986, 10.324, 13.328], [9.304, 4.631, 8.175], [4.519, 5.859, 5.348], [5.155, 7.275, 5.871], [0.322, 10.137, 7.365], [2.037, 8.653, 13.535], [5.822, 1.005, 12.468], [6.736, 7.377, 5.487], [4.849, 10.12, 15.25], [4.384, 8.617, 5.45], [4.37, 9.854, 7.996], [1.337, 6.499, 15.172], [9.77, 3.691, 10.581], [0.074, 3.84, 11.998], [8.979, 3.137, 6.024], [4.281, 7.331, 14.795], [10.008, 3.449, 9.06], [3.677, 2.499, 12.163], [7.351, 5.545, 17.183], [4.676, 2.769, 21.776], [3.003, 6.382, 19.061], [9.919, 1.358, 21.291], [4.678, 1.397, 23.251], [2.928, 3.887, 21.474], [4.612, -0.043, 19.413], [1.177, 2.773, 21.772], [2.697, 2.56, 17.695], [6.381, 1.242, 19.216], [2.742, 5.067, 17.321], [6.424, 1.359, 21.29], [4.674, 6.657, 23.222], [6.496, 2.676, 17.739], [1.166, 7.744, 19.553], [9.87, 10.145, 17.786], [2.931, 9.144, 21.462], [6.484, 6.41, 19.096], [7.467, 3.532, 15.561], [8.176, 4.218, 23.295], [1.153, 2.508, 19.674], [4.673, 4.215, 23.297], [1.179, 8.027, 21.743], [6.424, 5.365, 22.86], [9.925, 3.884, 21.48], [1.328, -0.012, 19.182], [4.682, 9.453, 23.281], [9.929, 0.103, 22.868], [1.067, 8.971, 17.792], [6.424, 3.885, 21.485], [1.178, 4.218, 23.289], [8.179, 8.024, 21.747], [4.814, 8.72, 13.634], [1.175, 6.657, 23.214], [6.422, 6.612, 21.268], [4.628, 2.521, 19.552], [9.958, 6.336, 19.204], [6.433, 9.142, 21.466], [2.928, 6.617, 21.264], [3.174, -0.013, 17.212], [8.318, 8.442, 16.008], [8.173, 1.399, 23.252], [1.18, 9.455, 23.281], [1.178, 1.398, 23.242], [9.926, 1.083, 19.184], [4.68, 8.025, 21.744], [8.173, 6.658, 23.223], [8.309, 3.761, 17.956], [4.814, 5.285, 18.885], [9.984, 5.035, 17.432], [7.721, 6.016, 14.69], [9.92, 6.614, 21.265], [8.183, 9.454, 23.286], [8.198, 7.775, 19.552], [8.211, 5.175, 19.441], [9.96, 2.521, 17.728], [2.928, 5.365, 22.853], [9.892, 7.691, 14.011], [8.174, 2.771, 21.778], [9.965, 7.599, 17.681], [8.085, 9.131, 17.913], [9.926, 5.365, 22.855], [4.646, 7.736, 19.62], [8.075, 0.066, 19.43], [6.431, 0.103, 22.87], [2.932, 1.361, 21.289], [1.138, 3.796, 18.028], [9.928, 9.142, 21.463], [2.932, 0.103, 22.867], [6.348, -0.025, 17.541], [2.941, 1.21, 19.165], [4.683, 9.068, 17.979], [6.312, 7.912, 17.752], [3.116, 4.366, 13.987], [9.311, 6.716, 15.902], [4.206, 4.991, 11.614], [8.195, 2.534, 19.629], [10.248, 2.382, 12.628], [11.226, 8.958, 15.803], [8.91, 9.752, 14.557], [5.483, 8.71, 9.856], [4.46, 3.643, 17.555], [6.515, 1.497, 15.971], [4.495, 2.044, 15.987], [1.228, 5.215, 19.426], [9.763, 4.998, 12.771], [8.477, 6.528, 12.672], [8.222, 3.376, 13.539], [3.265, 5.748, 15.362], [8.165, 0.664, 15.59], [2.977, 7.87, 17.658]]}, "run_times": ["melt and quench of 2 cells with the learned potential PET-MAD, 64 runs (162 atoms): 1,986 to 4,595 s each on 4 vCPUs (AMD EPYC, Intel Xeon).", "r²SCAN relaxation, 125 runs (162 atoms): 136 to 668 s each on 16 vCPUs (AMD EPYC, Intel Xeon).", "HSE06 single point, 4 runs (162 atoms): 524 to 683 s each on 16 vCPUs (AMD EPYC)."]}